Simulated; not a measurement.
{"formula": "C12H17BrO2", "space_group": "P-1", "property": "Bader charges", "method": {"name": "r²SCAN+rVV10, with Bader's analysis of the density", "program": "our DFT code", "known_error": "In our tests on over 100 crystals, our DFT code's and VASP's mean charges of an element differed by 0.01 e in the median, and by about 0.3 e at most, in perchlorates, where our DFT code's match a calculation with all the electrons."}, "notes": ["Sites are numbered by element in the order of the structure's list, and are given only where an element's atoms differ by 0.05 e or more.", "A Bader charge is not an oxidation state: in a salt it's usually smaller, and in an alloy it also counts how the atoms share the space.", "Our own script averages the atoms' charges, and gives any maximum of the density on a bond between two like atoms of a non-metal or metalloid to those atoms.", "The remaining notes are on the crystal's structure and ground state.", "In a crystal of molecules, the gap in r²SCAN+rVV10 was typically 35 to 45% narrower than by G₀W₀ in our tests."], "structure": {"cell": {"a": 5.465, "b": 7.194, "c": 14.385, "alpha": 89.11, "beta": 87.83, "gamma": 78.79}, "sites": [["C", "2i", 0.0168, 0.3066, 0.2592], ["C", "2i", 0.0546, 0.6731, 0.8436], ["C", "2i", 0.0915, 0.1469, 0.1076], ["C", "2i", 0.2212, 0.6286, 0.4552], ["C", "2i", 0.2214, 0.9579, 0.3989], ["C", "2i", 0.2248, 0.0242, 0.1857], ["C", "2i", 0.2732, 0.1722, 0.2556], ["C", "2i", 0.358, 0.096, 0.3496], ["C", "2i", 0.3685, 0.7518, 0.3975], ["C", "2i", 0.4211, 0.6669, 0.299], ["C", "2i", 0.4192, 0.2291, 0.7617], ["C", "2i", 0.4613, 0.8884, 0.1573], ["H", "2i", -0.0288, 0.0708, 0.0708], ["H", "2i", 0.0024, 0.5461, 0.8745], ["H", "2i", 0.0218, 0.4416, 0.2915], ["H", "2i", 0.0354, 0.6387, 0.4274], ["H", "2i", 0.0369, 0.963, 0.3708], ["H", "2i", 0.1163, 0.7605, 0.7003], ["H", "2i", 0.0937, 0.9441, 0.2186], ["H", "2i", 0.1994, 0.9997, 0.4719], ["H", "2i", 0.2001, 0.675, 0.5274], ["H", "2i", 0.256, 0.6576, 0.8505], ["H", "2i", 0.2284, 0.1833, 0.0565], ["H", "2i", 0.2452, 0.6623, 0.2666], ["H", "2i", 0.315, 0.4801, 0.4534], ["H", "2i", 0.4149, 0.2475, 0.2261], ["H", "2i", 0.4014, 0.0421, 0.8788], ["H", "2i", 0.4519, 0.2488, 0.5711], ["H", "2i", 0.5242, 0.5214, 0.3074], ["O", "2i", 0.2022, 0.23, 0.7454], ["O", "2i", 0.4659, 0.8548, 0.6147], ["Br", "2i", 0.3899, 0.7017, 0.0667]], "relaxed_in": "r²SCAN+rVV10", "starting_structure": "a measured one from the Crystallography Open Database"}, "values": {"mean_charges_e": {"C": 0.16, "H": 0.03, "O": -1.2, "Br": -0.15}, "charges_of_unlike_sites_e": {"C1": -0.01, "C2": 0.01, "C3": 0.0, "C4": -0.02, "C5": -0.04, "C6": 0.03, "C7": -0.01, "C8": 0.99, "C9": 0.08, "C10": -0.04, "C11": 1.02, "C12": -0.04, "H1": 0.01, "H2": 0.02, "H3": 0.04, "H4": 0.01, "H5": 0.04, "H6": 0.04, "H7": 0.06, "H8": 0.06, "H9": 0.03, "H10": 0.0, "H11": 0.01, "H12": 0.05, "H13": 0.02, "H14": 0.02, "H15": 0.08, "H16": 0.03, "H17": 0.06}, "mean_basin_volumes_Å3": {"C": 7.8, "H": 6.4, "O": 17.8, "Br": 36.1}}, "ground_state": {"method": "r²SCAN+rVV10", "program": "our DFT code", "energy_above_hull_meV_per_atom": 139, "magnetic_order": "none"}, "notes_on_the_results": {"notes": ["The remaining notes are on the crystal's structure and ground state.", "Its volume ends 8% smaller than in the measured structure from which it began. The calculation leaves out thermal and zero-point expansion."]}, "run_times": {"this_property": ["Our DFT code, r²SCAN+rVV10 single point with Bader charges (64 atoms, 80 k-points): 50 s on 16 vCPUs (Intel Xeon)."]}}